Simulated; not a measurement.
{"formula": "K3HSe2O8", "space_group": "C2/c", "property": "Bader charges", "method": {"name": "r²SCAN, with Bader's analysis of the density", "program": "our DFT code", "known_error": "In our tests on over 100 crystals, our DFT code's and VASP's mean charges of an element differed by 0.01 e in the median, and by about 0.3 e at most, in perchlorates, where our DFT code's match a calculation with all the electrons."}, "notes": ["A Bader charge is not an oxidation state: in a salt it's usually smaller, and in an alloy it also counts how the atoms share the space.", "Our own script averages the atoms' charges, and gives any maximum of the density on a bond between two like atoms of a non-metal or metalloid to those atoms.", "The remaining notes are on the crystal's structure and ground state.", "The gap in r²SCAN is typically 20 to 30% too narrow, by our tests."], "structure": {"cell": {"a": 14.928, "b": 5.904, "c": 10.088, "beta": 103.78}, "sites": [["K", "4e", 0, 0.2391, 0.25], ["K", "8f", 0.1947, 0.2662, 0.6518], ["H", "4a", 0, 0, 0], ["Se", "8f", 0.1166, 0.2293, 0.9612], ["O", "8f", 0.0015, 0.1739, 0.9364], ["O", "8f", 0.1287, 0.4624, 0.8808], ["O", "8f", 0.155, 0.2506, 0.1267], ["O", "8f", 0.1592, 0.0082, 0.9001]], "relaxed_in": "r²SCAN", "starting_structure": "a measured one from the Crystallography Open Database"}, "values": {"mean_charges_e": {"K": 0.89, "H": 0.63, "Se": 2.93, "O": -1.15}, "mean_basin_volumes_Å3": {"K": 19.5, "H": 1.1, "Se": 8.4, "O": 17.4}}, "ground_state": {"method": "r²SCAN", "program": "our DFT code", "energy_above_hull_meV_per_atom": 0, "magnetic_order": "none"}, "run_times": {"this_property": ["Our DFT code, r²SCAN single point with Bader charges (28 atoms, 108 k-points): 20 s on 16 vCPUs (AMD EPYC)."]}}